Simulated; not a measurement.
{"formula": "C30H18O6", "space_group": "P-1", "property": "electric field gradients and quadrupole couplings", "method": {"name": "r²SCAN+rVV10", "program": "dft", "known_error": "In our tests on 74 crystals, 83 quadrupole couplings of various elements lay typically 10% from the measured ones, and within 25% four times in five, though small ones can be far off."}, "notes": ["The gradients are for atoms at rest. Vzz is the tensor's principal value of largest size. A coupling is the size of eQVzz/h, for the isotope's tabulated quadrupole moment Q (Stone, IAEA, INDC(NDS)-0833, 2021). A site's number counts its element's sites in the structure's order.", "Our tests had no ²H. Where water or a CH₃, NH₃ or NH₄ group turns, a measured coupling is an average, and can be far smaller.", "The remaining notes are on the crystal's structure and ground state.", "In a crystal of molecules, the gap in r²SCAN+rVV10 was typically 35 to 45% narrower than by G₀W₀ in our tests."], "caution": "Some of these results are doubtful; see the notes after them.", "structure": {"cell": {"a": 5.646, "b": 9.454, "c": 10.994, "alpha": 107.21, "beta": 99.81, "gamma": 105.31}, "sites": [["C", "2i", 0.0328, 0.3681, 0.4124], ["C", "2i", 0.0647, 0.9839, 0.8533], ["C", "2i", 0.0664, 0.2307, 0.3236], ["C", "2i", 0.1037, 0.5465, 0.638], ["C", "2i", 0.1363, 0.4159, 0.5496], ["C", "2i", 0.1516, 0.6583, 0.9824], ["C", "2i", 0.1794, 0.178, 0.6129], ["C", "2i", 0.1873, 0.0443, 0.1975], ["C", "2i", 0.1942, 0.5858, 0.7803], ["C", "2i", 0.2652, 0.3196, 0.5992], ["C", "2i", 0.2719, 0.1823, 0.3128], ["C", "2i", 0.3916, 0.6516, 0.9938], ["C", "2i", 0.3992, 0.1381, 0.6526], ["C", "2i", 0.3964, 0.7413, 0.3384], ["C", "2i", 0.4192, 0.604, 0.8628], ["H", "2i", -0.017, 0.1076, 0.5932], ["H", "2i", 0.0418, 0.6836, 0.0522], ["H", "2i", 0.2094, 0.0733, 0.938], ["H", "2i", 0.1932, 0.7156, 0.3095], ["H", "2i", 0.3, 0.9767, 0.156], ["H", "2i", 0.4029, 0.0332, 0.6718], ["H", "2i", 0.4625, 0.2413, 0.3776], ["H", "2i", 0.4136, 0.4105, 0.1666], ["H", "2i", 0.4703, 0.3241, 0.9154], ["O", "2i", 0.0281, 0.6181, 0.8536], ["O", "2i", 0.142, 0.8721, 0.7778], ["O", "2i", 0.4744, 0.6293, 0.3707]], "relaxed_in": "r²SCAN+rVV10", "starting_structure": "a measured one from the Crystallography Open Database"}, "values": {"sites": {"C1": {"Vzz_1e21_V_per_m2": 2.08, "asymmetry": 0.4}, "C2": {"Vzz_1e21_V_per_m2": -3.29, "asymmetry": 0.91}, "C3": {"Vzz_1e21_V_per_m2": 3.3, "asymmetry": 0.64}, "C4": {"Vzz_1e21_V_per_m2": 2.0, "asymmetry": 0.44}, "C5": {"Vzz_1e21_V_per_m2": 1.87, "asymmetry": 0.51}, "C6": {"Vzz_1e21_V_per_m2": -3.17, "asymmetry": 0.95}, "C7": {"Vzz_1e21_V_per_m2": 1.59, "asymmetry": 0.37}, "C8": {"Vzz_1e21_V_per_m2": 1.77, "asymmetry": 0.33}, "C9": {"Vzz_1e21_V_per_m2": 3.34, "asymmetry": 0.64}, "C10": {"Vzz_1e21_V_per_m2": 3.2, "asymmetry": 0.65}, "C11": {"Vzz_1e21_V_per_m2": 1.78, "asymmetry": 0.27}, "C12": {"Vzz_1e21_V_per_m2": 1.85, "asymmetry": 0.34}, "C13": {"Vzz_1e21_V_per_m2": 1.86, "asymmetry": 0.38}, "C14": {"Vzz_1e21_V_per_m2": 3.26, "asymmetry": 0.94}, "C15": {"Vzz_1e21_V_per_m2": 2.0, "asymmetry": 0.4}, "H1": {"Vzz_1e21_V_per_m2": 2.97, "asymmetry": 0.06, "isotope": "2H", "quadrupole_coupling_size_MHz": 0.205, "highest_NQR_line_MHz": 0.157}, "H2": {"Vzz_1e21_V_per_m2": 2.97, "asymmetry": 0.11, "isotope": "2H", "quadrupole_coupling_size_MHz": 0.205, "highest_NQR_line_MHz": 0.16}, "H3": {"Vzz_1e21_V_per_m2": 2.93, "asymmetry": 0.12, "isotope": "2H", "quadrupole_coupling_size_MHz": 0.203, "highest_NQR_line_MHz": 0.158}, "H4": {"Vzz_1e21_V_per_m2": 2.97, "asymmetry": 0.11, "isotope": "2H", "quadrupole_coupling_size_MHz": 0.205, "highest_NQR_line_MHz": 0.16}, "H5": {"Vzz_1e21_V_per_m2": 2.98, "asymmetry": 0.06, "isotope": "2H", "quadrupole_coupling_size_MHz": 0.206, "highest_NQR_line_MHz": 0.157}, "H6": {"Vzz_1e21_V_per_m2": 3.0, "asymmetry": 0.06, "isotope": "2H", "quadrupole_coupling_size_MHz": 0.208, "highest_NQR_line_MHz": 0.159}, "H7": {"Vzz_1e21_V_per_m2": 2.98, "asymmetry": 0.06, "isotope": "2H", "quadrupole_coupling_size_MHz": 0.206, "highest_NQR_line_MHz": 0.157}, "H8": {"Vzz_1e21_V_per_m2": 2.91, "asymmetry": 0.06, "isotope": "2H", "quadrupole_coupling_size_MHz": 0.201, "highest_NQR_line_MHz": 0.154}, "H9": {"Vzz_1e21_V_per_m2": 2.96, "asymmetry": 0.05, "isotope": "2H", "quadrupole_coupling_size_MHz": 0.205, "highest_NQR_line_MHz": 0.156}, "O1": {"Vzz_1e21_V_per_m2": 13.8, "asymmetry": 0.12, "Vzz_axis": "at 37° to its shortest bond (to C)", "isotope": "17O", "quadrupole_coupling_size_MHz": 8.52, "highest_NQR_line_MHz": 2.55}, "O2": {"Vzz_1e21_V_per_m2": 13.7, "asymmetry": 0.12, "Vzz_axis": "at 37° to its shortest bond (to C)", "isotope": "17O", "quadrupole_coupling_size_MHz": 8.46, "highest_NQR_line_MHz": 2.53}, "O3": {"Vzz_1e21_V_per_m2": 13.5, "asymmetry": 0.07, "Vzz_axis": "at 37° to its shortest bond (to C)", "isotope": "17O", "quadrupole_coupling_size_MHz": 8.36, "highest_NQR_line_MHz": 2.51}}}, "ground_state": {"method": "r²SCAN+rVV10", "program": "dft", "energy_above_hull_meV_per_atom": 328, "magnetic_order": "none"}, "notes_on_the_results": {"notes": ["By Löwdin's projections, O1's p orbital along the axis of Vzz holds 1.28 electrons, and the two across it 1.67 each on average; O2's p orbital along the axis of Vzz holds 1.28 electrons, and the two across it 1.67 each on average; O3's p orbital along the axis of Vzz holds 1.28 electrons, and the two across it 1.67 each on average. These counts move charge from anions to cations, so they compare only between sites with like neighbours, and to about 0.03 electron. In our tests such counts followed large changes of a gradient, but not always those of about 10%.", "Where the asymmetry is near 1, Vzz's sign and axis say little.", "The remaining notes are on the crystal's structure and ground state.", "Its volume ends 6% smaller than in the measured structure from which it began. The calculation leaves out thermal and zero-point expansion."]}, "run_times": {"this_property": ["r²SCAN+rVV10 single point with electric field gradients (54 atoms, 84 k-points): 14 s on 16 vCPUs (AMD EPYC).", "r²SCAN+rVV10 single point (54 atoms, 84 k-points): 23 s on 16 vCPUs (AMD EPYC).", "Together these used 9.9 vCPU-minutes."]}}